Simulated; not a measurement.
{"reaction": "V(OEt)4 + H2O → V(OH)(OEt)3 + EtOH", "what": "Exchange of OEt in tetraethoxovanadium with H2O, in the gas", "ligands": {"OEt": "ethoxo", "OH": "hydroxo"}, "about": "Each species is calculated as one uncharged molecule in vacuum, in its lowest form found, whatever its form in a real solid, liquid or vapour. Molecules are chosen to fill series, and some have never been made.", "series": ["Exchange of OEt in M(OEt)4 with H2O, in the gas", "Exchange of X in VX4 with H2O, in the gas"], "method": {"program": "The DFT code, in Gaussian basis sets, with all electrons and scalar relativity (X2C).", "structures": "Shapes, conformers and spins were searched with the learned potential OrbMol-v2. The lowest few of each spin were then relaxed in PBE0-D3(BJ), which also gave the harmonic vibrations. That used x2c-TZVPPall on C and H, and the energies' basis on other atoms.", "energies": "Single points on those structures, each with a search for lower electronic states, in x2c-TZVPPall (quadruple zeta from K on) with added diffuse functions, and with no counterpoise correction. Open shells are unrestricted, and so is a singlet where that lowers it. Each species has the spin that is lowest in ωB97M-V, which is the main method. ωB97M(2) is a double hybrid. Its second-order term can fail badly for a partly filled d shell, above all in the first row.", "thermal_terms": "An ideal gas at 1 bar, of rigid rotors with PBE0-D3(BJ)'s unscaled harmonic vibrations. The entropy of modes under about 100 cm⁻¹ is damped by Grimme's formula. Only one conformer counts, so entropies and free energies of floppy molecules are rough. All the methods share these terms, and the spin–orbit shift.", "charges_and_bond_orders": "Intrinsic charges and spin populations come from the DFT code's own form of intrinsic atomic orbitals, and bond orders are Wiberg–Mayer indices in similar orbitals.", "spin_orbit_coupling": "Only degenerate radicals' first-order lowering is counted, from their PBE0 orbitals, or for a free atom from the DFT code's built-in PBE atom."}, "check_against_measurements": "This reaction counts as unchecked, as the check had too few cases like it. On 30 measured exchange enthalpies (nearly all the mean, per ligand, of replacing all of a centre's halides, methyls or hydrides with HF or water), ωB97M-V is off by a mean of 5 kJ/mol (11%), and passes the marks that were set beforehand.", "check_of_the_search": "Of 139 random reactions that were searched again, with 2.5 times the effort and other random starts, 0 of 263 species and 2 of 32 saddles came out over 4 kJ/mol lower. The largest fall in a barrier was 41 kJ/mol (13%). The reaction enthalpies moved by a mean of 0.1 kJ/mol (0.04%). That leaves out 1 whose repeat hadn't ended.", "products_less_reactants": {"enthalpy_at_298_K_kJ_per_mol": {"ωB97M-V": 13.7, "PBE0-D3(BJ)": 14.8, "r²SCAN-D4": 15.1, "ωB97M(2)": 17.4}, "agreement": "The 4 values agree on its sign. They span 4 kJ/mol, or 27% of ωB97M-V's.", "its_parts_kJ_per_mol": {"ωB97M-V electronic energy": 12.8, "spin–orbit shift": 0.0, "PBE0-D3(BJ) zero-point energy": 4.5, "heating to 298 K": -3.6}, "PBE0-D3(BJ)_entropy_at_298_K_J_per_mol_K": 28, "ωB97M-V_Gibbs_energy_at_1_bar_kJ_per_mol": {"298 K": 5, "500 K": -2, "700 K": -10}, "D3(BJ)_dispersion's_part_of_PBE0's_value_kJ_per_mol": 10.0}, "barrier": {"path": "One step, in the reactant's spin, in which one molecule of the co-reactant binds to the centre, and passes a hydrogen to the leaving ligand's donor atom. No other mechanism was searched, and one may be faster. Any complex of the two reactants isn't calculated here. Where a Lewis acid meets a base such as NH3 or H2O, the barrier from their complex can be higher by 100 kJ/mol or more.", "search": "It's the lowest found in 48 tries with the learned potential OrbMol-v2, refined in PBE0-D3(BJ). Only the potential's own saddle, which lies close by, was followed downhill to both sides.", "check_against_measurements": "This kind of step is unchecked, as the check had no such case. A check on 9 measured activation energies (of β-hydride elimination from alkyls of B, Al and Ga, and of the decay of SiH4, Si2H6 and GeH4) missed its marks, as only 5 gave a saddle in PBE0. With ωB97M-V added for such saddles, 9 of the same cases give one, and ωB97M-V is off by a mean of 10 kJ/mol (6.3%), and most on Si2H6, whose saddle lies under its products. Its changes between like molecules are 83% off, and too few are clear for a verdict.", "from_the_separate_reactants_to_the_saddle_without_tunnelling": {"enthalpy_at_298_K_kJ_per_mol": {"ωB97M-V": 15.8, "PBE0-D3(BJ)": 13.5, "r²SCAN-D4": 4.1, "ωB97M(2)": 15.7}, "agreement": "The 4 values agree on its sign. They span 12 kJ/mol, or 74% of ωB97M-V's.", "its_parts_kJ_per_mol": {"ωB97M-V electronic energy": 21.3, "spin–orbit shift": 0.0, "PBE0-D3(BJ) zero-point energy": 1.5, "heating to 298 K": -7.0}, "PBE0-D3(BJ)_entropy_at_298_K_J_per_mol_K": -175, "ωB97M-V_Gibbs_energy_at_1_bar_kJ_per_mol": {"298 K": 68, "500 K": 103, "700 K": 137}, "D3(BJ)_dispersion's_part_of_PBE0's_value_kJ_per_mol": -10.3}, "saddle_in_PBE0-D3(BJ)": {"imaginary_wavenumber_cm⁻¹": 974, "breaking": [{"bond": "O–H", "length_Å": 1.21, "order": 0.41}, {"bond": "V–O", "length_Å": 1.983, "order": 0.46}], "forming": [{"bond": "O–H", "length_Å": 1.192, "order": 0.42}, {"bond": "V–O", "length_Å": 2.034, "order": 0.41}], "moving_hydrogen's_intrinsic_charge_e": 0.37, "centre's_intrinsic_charge_e": 1.52, "atoms_Å": "V 0.000 0.000 0.000; C 1.236 3.526 0.425; C 1.891 2.164 0.338; O 1.147 1.297 -0.478; H 0.263 3.442 0.910; H 1.853 4.212 1.010; H 1.097 3.951 -0.571; H 2.890 2.255 -0.106; H 2.006 1.747 1.344; C -1.872 2.514 -1.964; C -1.001 1.421 -2.541; O -0.956 0.281 -1.714; H -2.899 2.168 -1.826; H -1.895 3.376 -2.634; H -1.482 2.846 -1.000; H -1.377 1.109 -3.521; H 0.023 1.780 -2.670; C 2.782 -1.665 1.566; C 2.334 -1.727 0.124; O 0.963 -1.441 -0.001; H 3.843 -1.912 1.641; H 2.219 -2.374 2.175; H 2.630 -0.664 1.973; H 2.898 -1.016 -0.489; H 2.494 -2.728 -0.289; C -0.106 0.344 4.047; C -0.848 0.121 2.746; O -0.111 0.658 1.682; H 0.073 1.408 4.206; H 0.858 -0.167 4.026; H -0.683 -0.042 4.890; H -1.032 -0.951 2.601; H -1.830 0.614 2.800; O -1.943 -0.593 0.092; H -1.838 -0.090 -1.003; H -2.540 -0.178 0.715"}}, "rates": {"method": "Transition-state theory for this one path, with no tunnelling or recrossing, for a free precursor molecule in 100 Pa of the co-reactant. It's capped where the step or its reverse would outrun the collisions of hard spheres 5 Å across. Where the two bind by over about 90 kJ/mol, most of the precursor can be held as their complex, and reacts more slowly than this. It's the forward rate alone, in the high-pressure limit, so a small molecule at a reactor's pressure can be far slower, and a surface far faster. The rates aren't checked against measurements, and an error of 10 kJ/mol changes one 8-fold at 300 °C. The methods share their entropies, whose error can be tenfold too, and isn't in the spread.", "200 °C": {"log10_of_the_rate_per_s": {"ωB97M-V": -0.9, "PBE0-D3(BJ)": -0.6, "r²SCAN-D4": 0.4, "ωB97M(2)": -0.9}, "spread_across_methods_in_powers_of_ten": 1.3, "in_ωB97M-V": {"set_by": "the saddle", "ΔH_kJ_per_mol": 16, "log10_of_the_prefactor_of_exp(−ΔH/RT)_per_s": 0.8}}, "300 °C": {"log10_of_the_rate_per_s": {"ωB97M-V": -0.5, "PBE0-D3(BJ)": -0.3, "r²SCAN-D4": 0.6, "ωB97M(2)": -0.5}, "spread_across_methods_in_powers_of_ten": 1.1, "in_ωB97M-V": {"set_by": "the saddle", "ΔH_kJ_per_mol": 16, "log10_of_the_prefactor_of_exp(−ΔH/RT)_per_s": 1.0}}, "400 °C": {"log10_of_the_rate_per_s": {"ωB97M-V": -0.2, "PBE0-D3(BJ)": 0.0, "r²SCAN-D4": 0.7, "ωB97M(2)": -0.2}, "spread_across_methods_in_powers_of_ten": 0.9, "in_ωB97M-V": {"set_by": "the saddle", "ΔH_kJ_per_mol": 17, "log10_of_the_prefactor_of_exp(−ΔH/RT)_per_s": 1.1}}}, "species": [{"species": "V(OEt)4", "name": "tetraethoxovanadium", "formula": "C8H20O4V", "spin": "doublet", "⟨S²⟩_in_ωB97M-V": 0.756, "starts_relaxed": {"by the learned potential": 56, "by DFT, until clearly higher": 2}, "in_PBE0-D3(BJ)": {"bonds_to_the_centre": [{"ligand": "OEt", "count": 2, "distances_Å": {"V–O": 1.778}, "bond_order": 0.93, "relaxed_force_constant_N_per_m": 381, "ligand's_intrinsic_charge_e": -0.38}, {"ligand": "OEt", "count": 2, "distances_Å": {"V–O": 1.763}, "bond_order": 0.95, "relaxed_force_constant_N_per_m": 390, "ligand's_intrinsic_charge_e": -0.36}], "angles_degrees": {"O–V–O": [102, 108, 110, 112, 114]}, "centre's_charge_e": {"intrinsic": 1.5, "Bader": 2.16}, "centre's_intrinsic_spin_population": 1.02, "dipole_moment_D": 1.73, "highest_filled_level_eV": -6.09, "orbital_gap_eV": 4.52, "zero_point_energy_kJ_per_mol": 739.6, "entropy_at_298_K_J_per_mol_K": 600, "strongest_harmonic_infrared_bands_[cm⁻¹,km/mol]": [[662, 179], [689, 303], [1096, 333], [1125, 219], [1132, 316]], "atoms_Å": "V 0.000 0.000 0.000; C 1.319 3.308 0.447; C 2.031 1.973 0.438; O 1.379 1.048 -0.402; H 0.316 3.199 0.865; H 1.865 4.029 1.059; H 1.235 3.707 -0.565; H 3.054 2.091 0.064; H 2.092 1.579 1.459; C -2.814 2.180 0.004; C -2.004 1.711 -1.184; O -1.407 0.455 -0.960; H -3.597 1.458 0.243; H -3.286 3.139 -0.217; H -2.179 2.304 0.883; H -2.646 1.609 -2.065; H -1.227 2.445 -1.431; C 2.755 -2.337 -0.206; C 1.459 -2.389 0.571; O 0.427 -1.709 -0.107; H 3.537 -2.884 0.324; H 3.082 -1.304 -0.339; H 2.626 -2.785 -1.192; H 1.133 -3.426 0.704; H 1.597 -1.962 1.573; C -1.474 0.632 3.778; C -1.286 -0.196 2.528; O -0.285 0.381 1.722; H -1.786 1.646 3.523; H -0.540 0.693 4.338; H -2.237 0.188 4.422; H -0.996 -1.221 2.791; H -2.232 -0.262 1.974"}}, {"species": "H2O", "name": "water", "formula": "H2O", "smiles": "O", "spin": "singlet"}, {"species": "V(OH)(OEt)3", "name": "triethoxo(hydroxo)vanadium", "formula": "C6H16O4V", "spin": "doublet", "⟨S²⟩_in_ωB97M-V": 0.756, "starts_relaxed": {"by the learned potential": 56, "by DFT, until clearly higher": 3}, "in_PBE0-D3(BJ)": {"bonds_to_the_centre": [{"ligand": "OH", "count": 1, "distances_Å": {"V–O": 1.793}, "bond_order": 0.92, "relaxed_force_constant_N_per_m": 372, "ligand's_intrinsic_charge_e": -0.42}, {"ligand": "OEt", "count": 2, "distances_Å": {"V–O": 1.761}, "bond_order": 0.96, "relaxed_force_constant_N_per_m": 396, "ligand's_intrinsic_charge_e": -0.35}, {"ligand": "OEt", "count": 1, "distances_Å": {"V–O": 1.782}, "bond_order": 0.92, "relaxed_force_constant_N_per_m": 370, "ligand's_intrinsic_charge_e": -0.39}], "angles_degrees": {"O–V–O": [103, 108, 110, 111, 113]}, "centre's_charge_e": {"intrinsic": 1.52, "Bader": 2.16}, "centre's_intrinsic_spin_population": 1.02, "dipole_moment_D": 1.89, "highest_filled_level_eV": -6.28, "orbital_gap_eV": 4.59, "zero_point_energy_kJ_per_mol": 590.4, "entropy_at_298_K_J_per_mol_K": 546, "strongest_harmonic_infrared_bands_[cm⁻¹,km/mol]": [[657, 137], [709, 160], [722, 228], [1096, 310], [1124, 330]], "atoms_Å": "V 0.000 0.000 0.000; O -1.353 -1.155 -0.220; H -1.152 -2.082 -0.065; C 1.328 1.290 -3.656; C 0.678 0.253 -2.770; O 0.375 0.819 -1.513; H 1.548 0.864 -4.637; H 2.262 1.643 -3.216; H 0.667 2.147 -3.789; H -0.248 -0.115 -3.224; H 1.345 -0.609 -2.641; C 3.548 -0.445 -0.359; C 2.642 -0.632 0.838; O 1.354 -1.063 0.459; H 3.168 0.344 -1.011; H 3.617 -1.369 -0.934; H 4.553 -0.165 -0.035; H 3.056 -1.393 1.509; H 2.577 0.302 1.412; C -2.065 0.630 2.924; C -0.581 0.790 2.686; O -0.313 1.103 1.336; H -2.594 1.549 2.666; H -2.258 0.404 3.975; H -2.466 -0.180 2.314; H -0.180 1.607 3.294; H -0.046 -0.123 2.974"}}, {"species": "EtOH", "name": "ethanol", "formula": "C2H6O", "smiles": "CCO", "spin": "singlet"}], "run_times": ["search over shapes, conformers and spins, with the learned potential OrbMol-v2, 4 runs (3 to 33 atoms): 13 to 872 s each on 4 vCPUs (AMD EPYC).", "PBE0-D3(BJ) relaxations and vibrations, in the DFT code, 2 runs (27 to 33 atoms): 1,192 to 1,429 s each on 16 vCPUs (AMD EPYC).", "single points in four functionals, with PBE0's charges and bond orders, in the DFT code, 3 runs (27 to 36 atoms): 398 to 418 s each on 16 vCPUs (AMD EPYC).", "PBE0-D3(BJ) relaxations and vibrations, in the DFT code, 2 runs (3 to 9 atoms): 7 to 13 s each on 4 vCPUs (AMD EPYC).", "single points in four functionals, with PBE0's charges and bond orders, in the DFT code, 2 runs (3 to 9 atoms): 13 to 28 s each on 4 vCPUs (AMD EPYC).", "search for the saddle point, with the learned potential OrbMol-v2 (36 atoms): 2,415 s on 4 vCPUs (AMD EPYC).", "PBE0-D3(BJ) saddle search and vibrations, in the DFT code (36 atoms): 698 s on 16 vCPUs (AMD EPYC)."]}